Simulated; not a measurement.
{"formula": "Hf3CuZn12", "space_group": "P4/mmm", "property": "relaxed structure and formation energy", "method": {"name": "r²SCAN", "program": "dft", "known_error": "On alloys and other crystals with few anions or none in our tests, it missed measured formation enthalpies by 0.05 eV per atom and volumes by 1.5% on average. Its competing phases and elements may have used any of our builds. Put on one zero, their energies agreed within 0.13 meV per atom in nine of ten, but about one magnetic run in fifty ended in another state."}, "notes": ["A learned potential took the relaxation's first steps, and DFT finished it. No distortion of lower symmetry was looked for, except any that an order of spins or orbitals brings, so the crystal may be unstable against one.", "The values with spin–orbit coupling rest on a further run, with no atom moved. All the others leave it out.", "The hull is built from a list of measured and predicted phases of these elements, in the same method. Most of those were relaxed by a learned potential and then loosely by DFT, which in a few left the potential's cell as it was.", "In our tests the cohesive energies of 22 transition metals missed by 0.4 eV per atom on average, and a compound carries its elements' errors in proportion.", "The states at the Fermi level are averaged over about 0.1 eV.", "A label such as Hf1 counts that element's sites, in the structure's order.", "The formation energy is relative to hcp Hf, fcc Cu and hcp Zn.", "Our list of phases has no other structure of this formula, so none was compared."], "structure": {"cell": {"a": 4.037, "c": 14.971}, "sites": [["Hf", "1a", 0, 0, 0], ["Hf", "2g", 0, 0, 0.2627], ["Cu", "1b", 0, 0, 0.5], ["Zn", "1c", 0.5, 0.5, 0], ["Zn", "1d", 0.5, 0.5, 0.5], ["Zn", "2h", 0.5, 0.5, 0.2645], ["Zn", "4i", 0, 0.5, 0.1311], ["Zn", "4i", 0, 0.5, 0.3919]], "relaxed_in": "r²SCAN", "before_relaxation": {"source": "a calculated one from the Alexandria database", "space_group": "P4/mmm", "cell": {"a": 4.096, "c": 15.097}, "sites": [["Hf", "1a", 0, 0, 0], ["Hf", "2g", 0, 0, 0.2625], ["Cu", "1b", 0, 0, 0.5], ["Zn", "1c", 0.5, 0.5, 0], ["Zn", "1d", 0.5, 0.5, 0.5], ["Zn", "2h", 0.5, 0.5, 0.2621], ["Zn", "4i", 0, 0.5, 0.1306], ["Zn", "4i", 0, 0.5, 0.3907]]}}, "values": {"formation_energy_eV_per_atom": -0.182, "energy_above_hull_meV_per_atom": 30, "cohesive_energy_eV_per_atom": 2.72, "band_gap_eV": 0.0, "states_at_fermi_level_per_eV_per_atom": 0.33, "unenhanced_sommerfeld_coefficient_mJ_per_K2_per_mol_of_atoms": 0.78, "density_g_per_cm3": 9.42, "volume_Å3_per_atom": 15.25, "magnetic_order": "none", "formation_energy_with_spin_orbit_eV_per_atom": -0.181, "band_gap_with_spin_orbit_eV": 0.0, "states_at_fermi_level_with_spin_orbit_per_eV_per_atom": 0.33, "dimensions_of_bonding": 3, "is_polar": false, "nearest_neighbours_Å": {"Cu–Zn": 2.59, "Zn–Zn": 2.59, "Hf–Zn": 2.8}, "neighbours": {"Hf1 and Hf2": "12 Zn at 2.80 to 2.85 Å [cuboctahedron]", "Cu": "12 Zn (8 at 2.59 and 4 at 2.85 Å) [cuboctahedron]", "Zn1 and Zn3": "8 Zn at 2.78 to 2.84 Å and 4 Hf at 2.85 Å [cuboctahedron]", "Zn2": "8 Zn at 2.59 Å and 4 Cu at 2.85 Å [cuboctahedron]", "Zn4": "4 Hf at 2.82 Å and 8 Zn (2 at 2.82, 2 at 2.84 and 4 at 2.85 Å) [cuboctahedron]", "Zn5": "2 Cu at 2.59 Å, 8 Zn (2 at 2.59, 2 at 2.78 and 4 at 2.85 Å) and 2 Hf at 2.80 Å"}, "shortest_distances_of_other_pairs_Å": {"Hf–Cu": 3.55, "Hf–Hf": 3.93}, "lowest_mixture_of_other_formulas": [{"formula": "Hf6Zn23", "space_group": "Fm-3m", "share_of_atoms": 0.797, "formation_energy_eV_per_atom": -0.219, "structure_is_from": "Alexandria"}, {"formula": "Hf6Cu7Zn16", "space_group": "Fm-3m", "share_of_atoms": 0.11, "formation_energy_eV_per_atom": -0.238, "structure_is_from": "the Materials Project"}, {"formula": "Cu5Zn8", "space_group": "I-43m", "share_of_atoms": 0.094, "formation_energy_eV_per_atom": -0.126, "structure_is_from": "the Materials Project"}], "energy_above_that_mixture_meV_per_atom": 30}, "notes_on_the_results": {"notes": ["The relaxed crystal is itself among the listed phases, one from Alexandria.", "No lower state came from starting with parallel or opposed spins."]}, "run_times": {"relaxation_and_ground_state": ["The learned potential PET-MAD, first guess at the structure, which DFT may not use (16 atoms): 11 s on 4 vCPUs (AMD EPYC).", "r²SCAN single point, 7 runs (16 atoms): from 14 s (144 k-points, light settings) to 38 s (392 k-points) on 4 vCPUs (AMD EPYC), summing to 2.9 min.", "r²SCAN single point, 4 runs (32 atoms, 72 k-points, spin-polarised, light settings): 18 to 22 s each on 16 vCPUs (AMD EPYC), summing to 81 s.", "r²SCAN relaxation (16 atoms, 243 k-points, 5 steps): 15 s on 16 vCPUs (AMD EPYC).", "r²SCAN single point with band energies (16 atoms, 196 k-points, bands at 103 k-points): 15 s on 16 vCPUs (AMD EPYC).", "r²SCAN single point with density of states (16 atoms, 98 k-points, 784-point k-mesh for the density of states): 9 s on 16 vCPUs (AMD EPYC).", "r²SCAN+SOC single point with density of states (16 atoms, 98 k-points, 784-point k-mesh for the density of states): 49 s on 16 vCPUs (AMD EPYC).", "Together these used 57 vCPU-minutes."]}}